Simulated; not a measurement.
{"formula": "Rh2ZrSn", "space_group": "Pmmn", "property": "plasma frequency and Fermi velocity", "method": {"name": "r²SCAN", "program": "The DFT code and BoltzTraP2 26.3.1", "known_error": "In our tests on 28 metals, its plasma frequencies missed the measured ones by 13% in the median and were mostly too high, most of all in the magnets Fe and FeSn, at 1.7 and 2.6 times the measured."}, "notes": ["BoltzTraP2 interpolated the bands from 270 irreducible k-points. The sums over the Fermi surface are at 300 K, without spin–orbit coupling. The plasma frequency is Drude's, unscreened. All electrons are taken to have one mean free path λ, which isn't calculated. Correlations that make electrons heavier are left out."], "caution": "The crystal's structure or ground state is in some doubt; see the notes after the results.", "structure": {"origin_choice": 2, "cell": {"a": 4.734, "b": 6.048, "c": 4.754}, "sites": [["Rh", "4e", 0.25, 0.4974, 0.207], ["Zr", "2a", 0.25, 0.25, 0.7182], ["Sn", "2b", 0.25, 0.75, 0.7234]], "relaxed_in": "r²SCAN", "starting_structure": "a calculated one from the Open Quantum Materials Database"}, "values": {"plasma_frequency_eV": 3.72, "rms_fermi_velocity_1e5_m_per_s": 4.24, "resistivity_times_mean_free_path_1e-16_ohm_m2": 15.8, "lowest_plasma_frequency_eV": 1.84, "highest_plasma_frequency_eV": 4.8, "resistivity_times_mean_free_path_along_best_axis_1e-16_ohm_m2": 9.47, "resistivity_times_mean_free_path_along_worst_axis_1e-16_ohm_m2": 55.1}, "ground_state": {"method": "r²SCAN", "program": "dft", "energy_above_hull_meV_per_atom": 34, "magnetic_order": "none"}, "notes_on_the_results": {"notes": ["The plasma frequency is 4.80 eV along a, 3.88 along c and 1.84 along b, with a root mean square of 3.72. On their own k-mesh, these sums have 0.50 states per eV and atom at the Fermi level.", "The resistivity times λ is 9.47 × 10⁻¹⁶ Ω m² along a, 15.0 along c and 55.1 along b, with a harmonic mean of 15.8.", "The remaining notes are on the crystal's structure and ground state.", "Another structure of this formula, one from OQMD in space group I4/mmm, lies 30 meV per atom below the crystal."]}, "run_times": {"this_property": ["r²SCAN single point with band energies (8 atoms, 336 k-points, bands at 108 k-points): 14 s on 4 vCPUs (Intel Xeon).", "r²SCAN single point with band energies, 2 runs (8 atoms, 336 k-points): 8 s (bands at 270 k-points) and 13 s (bands at 320 k-points) on 16 vCPUs (AMD EPYC).", "BoltzTraP2, band interpolation and Boltzmann transport, 2 runs (8 atoms, 4 bands): 4 s (108 irreducible k-points) and 5 s (270 irreducible k-points) on 4 vCPUs (AMD EPYC).", "Together these used 7.1 vCPU-minutes."]}}